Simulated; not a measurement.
{"formula": "AuInTe2", "space_group": "I-42m", "property": "refractive index and optical absorption", "method": {"name": "r²SCAN+rVV10 by independent particles, moved to HSE06's gap, without excitons, local fields, phonons or spin–orbit coupling", "program": "dft", "known_error": "In our tests on 54 crystals with direct gaps over 1.2 eV, it missed the refractive index measured below the gap by 3% on average, while Abbe numbers were about a quarter too high, and absorption near the edge was often only half the measured."}, "notes": ["If p, d or f levels of Au and Te form a band edge, spin–orbit coupling mixes them, which can brighten a weak or forbidden transition, though not one that parity forbids, and can shrink the spread between polarisations.", "The onsets share the error of HSE06's gap. In our tests on 150 semiconductors to which it gave 1 to 4 eV, HSE06 missed the measured gap by 0.3 eV on average, and was up to about 1 eV too narrow in ionic ones.", "The remaining notes are on the crystal's structure and ground state.", "The gap in r²SCAN+rVV10 is typically 20 to 30% too narrow, by our tests."], "caution": "Some of these results are doubtful; see the notes after them.", "structure": {"cell": {"a": 6.231, "c": 13.747}, "sites": [["Au", "4e", 0, 0, 0.1033], ["In", "4d", 0, 0.5, 0.25], ["Te", "8i", 0.2084, 0.2084, 0.3784]], "relaxed_in": "r²SCAN+rVV10", "starting_structure": "a calculated one from the Open Quantum Materials Database"}, "values": {"refractive_index_at_long_wavelengths": 2.96, "electronic_permittivity": 8.78, "refractive_index_at_589_nm": 3.52, "refractive_index_at_589_nm_by_polarisation": {"across c": 3.5, "along c": 3.54}, "birefringence_at_long_wavelengths": 0.083, "birefringence_at_589_nm": 0.043, "abbe_number": null, "onset_of_direct_absorption_at_1_per_μm_eV": 2.11, "onset_above_band_gap_eV": 0.29, "onset_of_direct_absorption_at_10_per_μm_eV": 2.55, "direct_absorption_at_589_nm_per_μm": 0.93, "efficiency_of_an_ideal_solar_cell_0.5_μm_thick_by_direct_absorption_percent": 18.4}, "measured": ["Measured on AuInTe2 (amorphous): refractive index 3.8 (film, at 650 nm).", "Measured on AuInTe2 (chalcopyrite, I-42d): refractive index 3.3 (film, at 650 nm)."], "ground_state": {"method": "r²SCAN+rVV10", "program": "dft", "energy_above_hull_meV_per_atom": 8, "magnetic_order": "none"}, "notes_on_the_results": {"notes": ["Every transition is moved up by 0.42 eV, which makes the least direct gap 1.89 eV, as in HSE06. The band gap in HSE06 is 1.82 eV, and without phonons nothing is absorbed between the two.", "The transition across r²SCAN+rVV10's least direct gap, at Γ, is weak: its Kane energy 2|p|²/m is 0.89 eV, as a mean over polarisations (1.3 across c and 0.00 along c). That is summed over the 2 transitions within about 0.03 eV of the lowest. The first transition at that point whose mean Kane energy is 1 eV or more lies 0.20 eV higher.", "Some polarisation reaches 1 per μm at 2.10 eV, and at 2.22 eV all of them do, a spread of 0.12 eV. By axis, it is first reached at 2.22 eV across c and 2.10 eV along c.", "Up to 9 eV, the mean ε₂, smoothed, has peaks of 17 at 3.7 eV and 14 at 4.4 eV.", "Light of 589 nm lies above the direct gap, so the index there is the real part of a complex one, which we haven't tested and which can change fast with the wavelength. The mean index rises by 0.6505 from 656 to 486 nm, for an Abbe number of 3.9, which doesn't count, since the crystal absorbs at or near those wavelengths.", "Sunlight (AM1.5G) offers 19.1 mA/cm² above the band gap of 1.82 eV, of which a film 500 nm thick on a mirror, with no reflection at its front, absorbs 13.2 by direct transitions. With only the radiative loss of a perfect absorber with that gap, a film's efficiency would be 18.4%.", "Spin–orbit coupling, which is left out, narrows the least direct gap by 0.17 eV, and may move the onsets by as much. The absorption at 589 nm could then be much stronger."]}, "run_times": {"this_property": ["HSE06 single point with band energies (8 atoms, 75 k-points, bands at 8 k-points): 58 s on 16 vCPUs (AMD EPYC).", "r²SCAN+rVV10 single point with independent-particle optics, 2 runs (8 atoms, 75 k-points): 27 s (1 k-point for the optics, 14 empty bands) and 2.1 min (47 empty bands) on 4 vCPUs (AMD EPYC).", "Together these used 26 vCPU-minutes."]}}